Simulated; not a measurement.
{"formula": "ZnGeAs2", "space_group": "P-4m2", "property": "vacancy", "of": {"defect": "As vacancy", "charge": 0}, "method": {"name": "r²SCAN supercell, relaxed in a fixed cell", "program": "dft", "known_error": "In 25 pure metals the vacancy's energy was 0.3 eV from the measured one on average and up to 1.1 eV off; no alloy or metallic compound was checked, and of magnetic compounds only two oxides, whose O vacancies were 0.3 and 0.9 eV too high."}, "notes": ["It is in a supercell of 48 atoms that repeats every 10.6 Å.", "Its cell was run without spin, so no moment was looked for.", "In the compound the chemical potential of As is at most its element's, and wherever it is lower, the vacancy costs less by as much."], "caution": "The crystal's structure or ground state is in some doubt; see the notes after the results.", "values": {"formation_energy_with_its_atom_put_in_its_element_eV": 2.03, "the_same_with_no_atom_moved_eV": 2.56, "element_as": "black As (space group Cmce, not its usual form)", "change_of_net_moment_muB": null}, "structure": {"cell": {"a": 3.98, "c": 5.685}, "sites": [["Zn", "1a", 0, 0, 0], ["Ge", "1c", 0.5, 0.5, 0.5], ["As", "2g", 0, 0.5, 0.2435]], "relaxed_in": "r²SCAN", "starting_structure": "a calculated one from the Materials Project"}, "ground_state": {"method": "r²SCAN", "program": "dft", "energy_above_hull_meV_per_atom": 27, "magnetic_order": "none"}, "notes_on_the_results": {"notes": ["Relaxing moves the nearest atoms: 2 Zn by 0.26 Å outwards on average; 2 Ge by 0.32 Å inwards. The only distance that shortens by 0.4 Å or more, to under 3.6 Å, is Ge–Ge, from 3.98 to 3.57 Å.", "A learned potential (PET-OMat) gave DFT its first guess, and found no other low minimum by pushing the atoms around this vacancy. From the undistorted crystal, DFT reached the same energy.", "The remaining notes are on the crystal's structure and ground state.", "The crystal lies 27 meV per atom above another structure of this formula, a measured one (COD 2310650) in space group I-42d.", "The ground state's bands, in r²SCAN, touch or overlap only slightly, and that functional can close a real gap."]}, "run_times": {"this_property": ["The learned potential PET-OMat, relaxations of a supercell with a vacancy (47 atoms, 1 defect position): 30 s on 16 vCPUs (Intel Xeon).", "r²SCAN relaxation in a fixed cell, 3 runs (3×3×3 k-mesh): from 71 s (47 atoms, 5 steps) to 3.5 min (47 atoms, 6 steps) on 16 vCPUs (Intel Xeon), summing to 6.6 min.", "r²SCAN single point, 3 runs: from 25 s (4 atoms, 1,800 k-points) to 2.2 min (47 atoms, 150 k-points) on 16 vCPUs, summing to 3.8 min.", "r²SCAN single point (4 atoms, 324 k-points): 25 s on 4 vCPUs (Intel Xeon).", "Together these used 2.9 vCPU-hours.", "Its runs, timed or not, include those on the perfect crystal, but not any shared ones behind its element's energy."]}}